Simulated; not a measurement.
{"formula": "TlV3O6(SeO3)2", "space_group": "P6_3", "property": "band gap", "method": {"name": "HSE06, without phonons or spin–orbit coupling, but for the values that name the coupling", "program": "dft", "known_error": "In our tests on 25 oxides of early transition metals to which it gave 2 to 4 eV, HSE06 missed the measured gap, mostly an edge of absorption, by 0.4 eV on average, and was usually too wide."}, "notes": ["The change that spin–orbit coupling makes to the gap is from HSE06 made self-consistent with it."], "values": {"band_gap_eV": 3.95, "gap_type": "indirect", "valence_top_at": "K", "conduction_bottom_at": "Γ", "least_direct_gap_eV": 4.01, "least_direct_gap_at": "M", "band_gap_with_spin_orbit_eV": 3.93, "least_direct_gap_with_spin_orbit_eV": 4.01}, "structure": {"cell": {"a": 7.06, "c": 11.287}, "sites": [["Tl", "2b", "1/3", "2/3", 0.016], ["V", "6c", 0.1233, 0.3343, 0.3615], ["Se", "2a", 0, 0, 0.1363], ["Se", "2b", "1/3", "2/3", 0.5922], ["O", "6c", 0.0797, 0.5396, 0.3354], ["O", "6c", 0.1179, 0.8656, 0.2027], ["O", "6c", 0.1239, 0.8707, 0.8953], ["O", "6c", 0.1983, 0.7828, 0.5268]], "relaxed_in": "r²SCAN+rVV10", "starting_structure": "a calculated one from the Materials Project"}, "ground_state": {"method": "r²SCAN+rVV10", "program": "dft", "energy_above_hull_meV_per_atom": 0, "band_gap_eV": 2.8, "band_gap_with_spin_orbit_eV": 2.79, "magnetic_order": "none"}, "run_times": {"this_property": ["HSE06 single point with band energies, 2 runs (36 atoms): 70 s (32 k-points, bands at 3 k-points) and 2.2 min (18 k-points, bands at 2 k-points) on 16 vCPUs.", "HSE06+SOC single point with band energies (36 atoms, 18 k-points, bands at 2 k-points): 12 min on 32 vCPUs (Intel Xeon).", "Together these used 7.5 vCPU-hours."]}}